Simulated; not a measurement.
{"formula": "LaCuZnFeO6", "space_group": "Pc", "property": "relaxed structure and formation energy", "method": {"name": "r²SCAN+U (U = 2.5 eV on Fe)", "program": "dft", "known_error": "On oxides and halides with a U in our tests, it missed measured formation enthalpies by 0.03 eV per atom and volumes by 1% on average. Its competing phases and elements may have used any of our builds. Put on one zero, their energies agreed within 0.13 meV per atom in nine of ten, but about one magnetic run in fifty ended in another state."}, "notes": ["A learned potential took the relaxation's first steps, and DFT finished it. No distortion of lower symmetry was looked for, except any that an order of spins or orbitals brings, so the crystal may be unstable against one.", "The hull is built from a list of measured and predicted phases of these elements, in the same method. Most of those were relaxed by a learned potential and then loosely by DFT, which in a few left the potential's cell as it was.", "The energies of the metals with a U, and of O₂, F₂ and Cl₂, each have a shift that is fitted to measured formation enthalpies.", "A label such as O1 counts that element's sites, in the structure's order.", "Our list of phases has no other structure of this formula, so none was compared.", "r²SCAN binds monovalent Cu in oxides too weakly against divalent Cu and the metal, by about 0.1 eV for each Cu atom in our test against measurement. So it makes Cu₂O unstable against CuO and Cu, though the real one is stable.", "Its gap is called direct or indirect in the zone of the magnetic cell, which is twice as large as the crystal's primitive cell and folds its bands.", "In our tests on oxides, the gap in r²SCAN with a U missed measured ones by 0.5 eV on average, and was about as often too wide as too narrow.", "r²SCAN+U can choose the wrong magnetic order, or give one to a crystal that really has none."], "caution": "Some of these results are doubtful; see the notes after them.", "structure": {"cell": {"a": 5.143, "b": 5.344, "c": 9.35, "beta": 120.48}, "sites": [["La", "2a", 0, 0.2331, 0], ["Cu", "2a", 0.2457, 0.2495, 0.7503], ["Zn", "2a", 0.4267, 0.2682, 0.4853], ["Fe", "2a", 0.7219, 0.2536, 0.2475], ["O", "2a", 0.0616, 0.5008, 0.81], ["O", "2a", 0.08, 0.0239, 0.305], ["O", "2a", 0.4139, 0.4831, 0.6783], ["O", "2a", 0.4389, 0.0357, 0.6778], ["O", "2a", 0.5827, 0.2631, 0.0275], ["O", "2a", 0.7874, 0.2448, 0.4598]], "relaxed_in": "r²SCAN+U (U = 2.5 eV on Fe)", "before_relaxation": {"source": "a calculated one from the Alexandria database", "space_group": "Pc", "cell": {"a": 5.175, "b": 5.397, "c": 9.536, "beta": 119.86}, "sites": [["La", "2a", 0, 0.2131, 0], ["Cu", "2a", 0.2412, 0.2499, 0.7508], ["Zn", "2a", 0.4259, 0.2898, 0.4867], ["Fe", "2a", 0.7191, 0.2557, 0.2471], ["O", "2a", 0.0498, 0.4872, 0.8159], ["O", "2a", 0.0852, 0.0349, 0.3033], ["O", "2a", 0.3921, 0.4951, 0.6761], ["O", "2a", 0.4415, 0.0451, 0.6735], ["O", "2a", 0.5835, 0.2802, 0.0262], ["O", "2a", 0.7818, 0.2344, 0.4582]]}}, "values": {"formation_energy_eV_per_atom": -1.812, "energy_above_hull_meV_per_atom": 138, "band_gap_eV": 0.29, "gap_is_direct": true, "least_direct_gap_eV": 0.29, "density_g_per_cm3": 6.29, "volume_Å3_per_atom": 11.07, "magnetic_order": "antiferromagnetic", "kind_of_order_is_decided_in_this_method": true, "net_moment_μB_per_formula_unit": 0.0, "dimensions_of_bonding": 3, "is_polar": true, "nearest_neighbours_Å": {"Fe–O": 1.8, "Cu–O": 1.83, "Zn–O": 1.99, "La–O": 2.29}, "neighbours": {"La": "11 O at 2.29 to 3.11 Å [1 more O at 3.27 Å]", "Cu": "6 O (4 at 1.83 to 1.89 and 2 at 2.27 to 2.54 Å) [CuO₆ octahedron, uneven bonds, angles 81 to 101°]", "Zn": "6 O (5 at 1.99 to 2.17 and 1 at 2.60 Å) [1 more O at 2.92 Å]", "Fe": "6 O at 1.80 to 2.05 Å [FeO₆ octahedron, uneven bonds, angles 77 to 97°]", "O1 and O3": "1 Cu at 1.83 to 1.88 Å, 1 Fe at 1.97 to 2.02 Å, 1 Zn at 2.15 to 2.17 Å and 1 La at 2.42 to 2.45 Å", "O2 and O4": "1 Cu at 1.85 to 1.89 Å, 1 Fe at 1.99 to 2.05 Å, 1 Zn at 2.16 Å and 2 La (1 at 2.47 to 2.48 and 1 at 2.89 to 3.11 Å)", "O5": "1 Fe at 1.80 Å, 1 Cu at 2.27 Å, 2 La at 2.29 and 2.88 Å and 1 Zn at 2.60 Å", "O6": "1 Fe at 1.84 Å, 1 Zn at 1.99 Å (Fe–O–Zn 117°), 1 Cu at 2.54 Å and 2 La at 2.73 and 2.95 Å"}, "shortest_distances_of_other_pairs_Å": {"Cu–Zn": 3.06, "Zn–Fe": 3.15, "La–Cu": 3.17, "La–Fe": 3.23, "La–Zn": 3.5, "Cu–Fe": 3.62}, "lowest_mixture_of_other_formulas": [{"formula": "LaFeO3", "space_group": "Pnma", "share_of_atoms": 0.5, "formation_energy_eV_per_atom": -2.848, "structure_is_from": "the Materials Project"}, {"formula": "Cu2ZnO4", "space_group": "Fd-3m", "share_of_atoms": 0.35, "formation_energy_eV_per_atom": -1.015, "structure_is_from": "the Materials Project"}, {"formula": "ZnO", "space_group": "P6_3mc", "share_of_atoms": 0.1, "formation_energy_eV_per_atom": -1.71, "structure_is_from": "the Materials Project"}, {"formula": "O2", "share_of_atoms": 0.05}], "energy_above_that_mixture_meV_per_atom": 138}, "notes_on_the_results": {"notes": ["Through its 11 O, La shares faces with 3 Cu, 1 Zn and 3 Fe, edges with 1 Cu, 3 Zn and 1 Fe, and corners with 10 La and 2 Zn. Through its 6 O, Cu shares faces with 3 La, edges with 1 La and 2 Zn, and corners with 2 Zn and 6 Fe. Through its 6 O, Zn shares a face with 1 La, edges with 3 La, 2 Cu and 2 Fe, and corners with 2 La, 2 Cu and 2 Fe. Through its 6 O, Fe shares faces with 3 La, edges with 1 La and 2 Zn, and corners with 6 Cu and 2 Zn.", "The formation energy is relative to double hcp La, fcc Cu, hcp Zn, Fe's fitted energy and O₂'s fitted energy.", "Occupations of the d shells' natural orbitals, out of 1 for each spin, with U = 2.5 eV on Fe: Fe, majority 1.00, 0.99 × 2, 0.96, 0.75 and minority 0.37, 0.28, 0.19, 0.18, 0.12.", "The electrons with a U may settle in several states, and this is the lowest that a search found in this cell."]}, "run_times": {"relaxation_and_ground_state": ["The learned potential PET-OMat, first guess at the structure, which DFT may not use (20 atoms): 16 s on 4 vCPUs (AMD EPYC).", "r²SCAN+U single point, 6 runs: from 26 s (40 atoms, 12 k-points, spin-polarised, light settings) to 36 s (20 atoms, 120 k-points, light settings) on 4 vCPUs (AMD EPYC), summing to 3.2 min.", "r²SCAN+U single point, 14 runs (spin-polarised): from 12 s (20 atoms, 120 k-points, light settings) to 74 s (20 atoms, 400 k-points) on 16 vCPUs, summing to 7.4 min.", "r²SCAN+U search for the lowest filling of the orbitals, 2 runs (spin-polarised, light settings): 28 s (20 atoms, 12 k-points) and 38 s (40 atoms, 9 k-points) on 4 vCPUs (AMD EPYC).", "r²SCAN+U relaxation, 2 runs (spin-polarised): 82 s (20 atoms, 180 k-points, 8 steps) and 3.7 min (40 atoms, 200 k-points, 4 steps) on 16 vCPUs (AMD EPYC).", "r²SCAN+U single point with band energies, 3 runs (40 atoms, 200 k-points, spin-polarised): from 83 s (bands at 16 k-points) to 3.2 min (bands at 121 k-points) on 16 vCPUs (AMD EPYC), summing to 6.4 min.", "Together these used 5.3 vCPU-hours."]}}